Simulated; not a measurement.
{"formula": "Y2CoSi", "space_group": "Amm2", "property": "orbital make-up of the electronic states", "method": {"name": "r²SCAN, with Löwdin's projections of the states", "program": "our DFT code", "known_error": "In our tests on 61 crystals, our DFT code and VASP agreed within 0.05 eV on a centre and 1 point on a share nine times in ten, but another choice of orbitals often changes a share by 10 to 60% of itself, and typically moves a centre by 0.1 eV, or by 0.3 for an early metal's d and 0.7 for a metal's p."}, "notes": ["Our DFT code projects the states on free atoms' orbitals, made orthogonal by Löwdin's method, and our own script averages over energy, so counts and shares are approximate.", "A shell's centre is the mean energy of the middle 80% of its filled states, over all its element's atoms, and its marks are the means around their 10% and 90% points. Its count includes its share of the bonds, so a formally empty shell has one too.", "Energies are from the Fermi level, and states are counted down to −12 eV, or −17 for Y 4d and Si 3p. A shell may have gaps between its marks, so its centre is a mean and needn't be a level. Weight in a distant band can pull a mark far out, and the centre too.", "Densities of states are of both spins, and are converged to about 5%, except beside narrow peaks and in dips. Those at the Fermi level are averaged over about 0.1 eV, so beside a steep edge they take in its tail.", "The rest of the states lies in shells that aren't named, such as most elements' outer s, or in no orbital, as between the atoms. Most metals' empty p shells aren't projected on, so their neighbours' counts and shares take in part of that weight.", "The d shell of Y is wide enough to take in part of the neighbours' states, so its weight in the filled states and at the Fermi level can be too high.", "The remaining notes are on the crystal's structure and ground state.", "r²SCAN puts the magnetic metals Cr, Fe and Co too low in energy beside many of their compounds, so one that has been made can seem unstable, most of all where that element is among its competing phases.", "r²SCAN can give a metal moments that are too large, or that the real one lacks, and can choose the wrong order."], "structure": {"cell": {"a": 4.012, "b": 4.008, "c": 10.781}, "sites": [["Y", "2a", 0, 0, 0], ["Y", "2b", 0.5, 0, 0.2794], ["Co", "2a", 0, 0, 0.7065], ["Si", "2b", 0.5, 0, 0.574]], "relaxed_in": "r²SCAN", "starting_structure": "a calculated one from the Open Quantum Materials Database"}, "values": {"filled_shells": {"Y 4d": {"electrons_per_atom": 2.1, "centre_eV": -1.73, "lower_mark_eV": -5.1, "upper_mark_eV": -0.3}, "Co 3d": {"electrons_per_atom": 7.8, "centre_eV": -1.97, "lower_mark_eV": -3.1, "upper_mark_eV": -0.6}, "Si 3p": {"electrons_per_atom": 3.3, "centre_eV": -2.26, "lower_mark_eV": -4.0, "upper_mark_eV": -0.4}}, "states_at_the_fermi_level_per_eV_per_atom": 0.65, "mean_states_per_eV_per_atom_in_ranges_from_the_fermi_level": {"−1.5 to 0 eV": 1.08, "−0.3 to 0 eV": 0.92, "0 to 0.3 eV": 0.53, "0 to 1.5 eV": 0.78}, "shares_at_the_fermi_level_percent": {"Y 4d": 39, "Co 3d": 31, "Si 3p": 20, "the rest": 11}, "states_at_the_fermi_level_per_eV_per_atom_of_its_element": {"Y 4d": 0.5, "Co 3d": 0.81, "Si 3p": 0.52}}, "ground_state": {"method": "r²SCAN", "program": "our DFT code", "energy_above_hull_meV_per_atom": 73, "magnetic_order": "ferromagnetic"}, "notes_on_the_results": {"notes": ["Within 1.5 eV of the Fermi level the density of states, per eV and atom and averaged over about 0.1 eV, is highest (1.25) at −0.75 eV. Within 1.5 eV of the Fermi level it is lowest (0.51) at +0.15 eV."]}, "run_times": {"this_property": ["Our DFT code, r²SCAN single point with density of states (4 atoms, 900 k-points, 5,184-point k-mesh for the density of states, spin-polarised): 48 s on 16 vCPUs (AMD EPYC)."]}}